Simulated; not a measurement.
{"formula": "Sn4(C2O4)(PO4)2", "space_group": "P2_1/c", "property": "electronic permittivity and Born charges", "method": {"name": "HSE06 perturbation theory, with the ions held, on the structure from r²SCAN", "program": "dft", "known_error": "In our tests of HSE06 on 19 crystals without moments, the electronic permittivity was typically 2% from the measured one, and at worst 35% too low."}, "notes": ["The indices and the reflectance, at normal incidence, hold well below the gap and above the vibrations, and the polarisability is by Clausius and Mossotti's relation. A single permittivity is a mean over directions, and the single index and the reflectance follow from the mean electronic permittivity. The principal indices are listed lowest first, and the birefringence is their spread.", "Tensors have x along a and y in the plane of a and b, and a Born tensor is that of the atom at its site's listed position, with a row for each direction of the field. An element's sites are numbered in the structure's order.", "The structure's stability wasn't tested in HSE06.", "The values leave out spin–orbit coupling.", "The remaining notes are on the crystal's structure and ground state.", "The gap in r²SCAN is typically 20 to 30% too narrow, by our tests."], "values": {"electronic_permittivity": 3.43, "refractive_index": 1.85, "principal_refractive_indices": [1.768, 1.88, 1.905], "birefringence": 0.137, "reflectance_below_the_gap": 0.089, "electronic_polarisability_Å3_per_formula_unit": 33.1, "electronic_permittivity_tensor": [[3.19, 0, -0.17], [0, 3.53, 0], [-0.17, 0, 3.56]], "born_charges_e": [{"site": "Sn1", "mean": 3.25, "tensor": [[3.19, 0.34, -0.51], [0.29, 3.41, 0.25], [-0.26, 0.06, 3.16]]}, {"site": "Sn2", "mean": 2.87, "tensor": [[2.77, 0.03, -0.15], [-0.29, 2.83, 0.35], [-0.04, 0.24, 3.01]]}, {"site": "C", "mean": 1.68, "tensor": [[1.33, 0.75, -0.62], [1.21, 2.46, -0.8], [-0.97, -0.9, 1.24]]}, {"site": "P", "mean": 3.94, "tensor": [[3.95, 0.03, 0], [0.4, 3.5, 0.05], [-0.46, -0.75, 4.37]]}, {"site": "O1", "mean": -2.27, "tensor": [[-2.76, 0.64, 0.44], [0.54, -2.36, 0.59], [0.47, 0.51, -1.7]]}, {"site": "O2", "mean": -2.04, "tensor": [[-1.07, 0.01, 0.37], [0.16, -1.51, -0.41], [0.39, -0.57, -3.53]]}, {"site": "O3", "mean": -1.69, "tensor": [[-1.24, -0.43, 0.76], [-1.1, -2.23, 0.79], [0.91, 0.51, -1.61]]}, {"site": "O4", "mean": -1.93, "tensor": [[-2.49, 1.07, 0.05], [0.97, -2.23, -0.1], [0.13, -0.06, -1.08]]}, {"site": "O5", "mean": -2.08, "tensor": [[-2.43, 0.44, -0.92], [0.43, -1.2, 0.59], [-1.1, 0.46, -2.61]]}, {"site": "O6", "mean": -1.72, "tensor": [[-1.26, -0.53, 0.57], [-0.33, -2.66, 0.09], [0.93, 0.65, -1.24]]}]}, "structure": {"cell": {"a": 4.753, "b": 5.899, "c": 22.227, "beta": 96.16}, "sites": [["Sn", "4e", 0.2309, 0.128, 0.0682], ["Sn", "4e", 0.2512, 0.6589, 0.183], ["C", "4e", 0.4382, 0.5858, 0.0213], ["P", "4e", 0.2242, 0.7322, 0.8268], ["O", "4e", 0.0904, 0.1841, 0.6627], ["O", "4e", 0.2415, 0.5928, 0.2764], ["O", "4e", 0.2663, 0.5121, 0.0558], ["O", "4e", 0.348, 0.5018, 0.8109], ["O", "4e", 0.3648, 0.6692, 0.3867], ["O", "4e", 0.4828, 0.2132, 0.982]], "relaxed_in": "r²SCAN", "starting_structure": "a calculated one from the Materials Project"}, "ground_state": {"method": "r²SCAN", "program": "dft", "energy_above_hull_meV_per_atom": 112, "magnetic_order": "none"}, "run_times": {"this_property": ["HSE06 single point (40 atoms, 12 k-points): 54 s on 16 vCPUs (Intel Xeon).", "HSE06 DFPT permittivity and Born charges with their ground state (40 atoms, 12 k-points, further k-points of its own for the field's response): 3.8 min on 32 vCPUs (Intel Xeon).", "Together these used 2.2 vCPU-hours."]}}